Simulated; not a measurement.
{"formula": "FeSn(PO4)2", "space_group": "P2_1/m", "property": "infrared spectrum", "method": {"name": "r²SCAN+U (U = 2.5 eV on Fe), from the harmonic vibrations at Γ and the Born charges, with those charges from Berry phases, and with the electronic permittivity in HSE06", "program": "dft", "known_error": "In our tests of r²SCAN on 200 measured infrared and Raman lines of 41 crystals, half of the frequencies were within 1.6% and nine in ten within 7%, soft ones worst, but no intensity was compared with a measurement; none of those tests was on a magnet."}, "notes": ["In our tests HSE06's electronic permittivity was 5% below the measured one in MnO, and 7 to 25% below PBEsol+U's in four oxides.", "By symmetry, the optical modes are 22Ag + 14Bg, seen in Raman spectra alone; and 13Au + 20Bu, seen in infrared spectra alone.", "Only a few kinds of bond are examined in naming a mode's motion, so it may also stretch others.", "The magnetic order has less symmetry than the atoms, and the modes are averaged over its domains, so any splitting that it causes is left out.", "The lines are at their harmonic, transverse frequencies. Stability away from Γ wasn't calculated. Intensities are areas, averaged over directions and for a mole of the formula as it's written. A relative one has the largest as 100, and is null where symmetry forbids the line. Brackets give the direction of the field that is absorbed. Only the main shares of the kinetic energy are given.", "The values leave out spin–orbit coupling.", "The remaining notes are on the crystal's structure and ground state.", "In our tests on oxides, the gap in r²SCAN with a U missed measured ones by 0.5 eV on average, and was about as often too wide as too narrow.", "r²SCAN+U can choose the wrong magnetic order, or give one to a crystal that really has none."], "caution": "Some of these results are doubtful; see the notes after them.", "structure": {"cell": {"a": 4.945, "b": 5.937, "c": 9.886, "beta": 91.1}, "sites": [["Fe", "2e", 0.0696, 0.25, 0.2262], ["Sn", "2e", 0.4319, 0.25, 0.7233], ["P", "2e", 0.6102, 0.25, 0.4117], ["P", "2e", 0.865, 0.25, 0.9091], ["O", "2e", 0.1643, 0.25, 0.8717], ["O", "2e", 0.3093, 0.25, 0.3898], ["O", "2e", 0.6823, 0.25, 0.5637], ["O", "2e", 0.8418, 0.25, 0.0598], ["O", "4f", 0.2911, 0.5503, 0.1618], ["O", "4f", 0.2476, 0.5443, 0.6567]], "relaxed_in": "r²SCAN+U (U = 2.5 eV on Fe)", "starting_structure": "a calculated one from the Materials Project"}, "values": {"infrared_active_lines": 33, "strongest_line_cm-1": 892, "its_intensity_km_per_mol": 1715, "total_intensity_km_per_mol": 8618, "highest_polar_longitudinal_frequency_cm-1": 1277, "lines": [{"frequency_cm-1": 66, "symmetry": "Ag", "relative_intensity": null, "raman_active": true, "kinetic_energy": "Sn 35%, O 35%, Fe 16%"}, {"frequency_cm-1": 87, "symmetry": "Bg", "relative_intensity": null, "raman_active": true, "kinetic_energy": "Sn 44%, Fe 28%, O 19%"}, {"frequency_cm-1": 128, "symmetry": "Ag", "relative_intensity": null, "raman_active": true, "kinetic_energy": "Sn 38%, Fe 30%, O 20%"}, {"frequency_cm-1": 129, "symmetry": "Au (∥ b)", "relative_intensity": 0, "raman_active": false, "kinetic_energy": "O 40%, P 21%, Sn 21%"}, {"frequency_cm-1": 132, "symmetry": "Bg", "relative_intensity": null, "raman_active": true, "kinetic_energy": "O 58%, Fe 23%"}, {"frequency_cm-1": 143, "symmetry": "Bu (⊥ b)", "relative_intensity": 2, "raman_active": false, "kinetic_energy": "Fe 52%, O 26%, Sn 20%"}, {"frequency_cm-1": 143, "symmetry": "Ag", "relative_intensity": null, "raman_active": true, "kinetic_energy": "Fe 40%, O 28%, Sn 17%"}, {"frequency_cm-1": 149, "symmetry": "Bg", "relative_intensity": null, "raman_active": true, "kinetic_energy": "O 95%", "motion": "turns PO₄ groups"}, {"frequency_cm-1": 158, "symmetry": "Bu (⊥ b)", "relative_intensity": 1, "raman_active": false, "kinetic_energy": "O 39%, Fe 33%, P 21%"}, {"frequency_cm-1": 163, "symmetry": "Ag", "relative_intensity": null, "raman_active": true, "kinetic_energy": "Fe 40%, O 34%, Sn 17%"}, {"frequency_cm-1": 166, "symmetry": "Au (∥ b)", "relative_intensity": 16, "raman_active": false, "kinetic_energy": "Fe 53%, O 39%"}, {"frequency_cm-1": 182, "symmetry": "Au (∥ b)", "relative_intensity": 3, "raman_active": false, "kinetic_energy": "O 79%"}, {"frequency_cm-1": 182, "symmetry": "Bg", "relative_intensity": null, "raman_active": true, "kinetic_energy": "O 53%, Fe 23%, Sn 18%"}, {"frequency_cm-1": 194, "symmetry": "Ag", "relative_intensity": null, "raman_active": true, "kinetic_energy": "O 73%, P 18%"}, {"frequency_cm-1": 198, "symmetry": "Bu (⊥ b)", "relative_intensity": 3, "raman_active": false, "kinetic_energy": "O 56%, Fe 27%"}, {"frequency_cm-1": 200, "symmetry": "Bg", "relative_intensity": null, "raman_active": true, "kinetic_energy": "O 61%, P 19%, Fe 19%", "motion": "shifts PO₄ groups"}, {"frequency_cm-1": 211, "symmetry": "Au (∥ b)", "relative_intensity": 0, "raman_active": false, "kinetic_energy": "O 81%", "motion": "turns PO₄ groups"}, {"frequency_cm-1": 215, "symmetry": "Ag", "relative_intensity": null, "raman_active": true, "kinetic_energy": "O 52%, Sn 28%"}, {"frequency_cm-1": 225, "symmetry": "Bg", "relative_intensity": null, "raman_active": true, "kinetic_energy": "O 76%, P 21%", "motion": "shifts PO₄ groups"}, {"frequency_cm-1": 229, "symmetry": "Bu (⊥ b)", "relative_intensity": 8, "raman_active": false, "kinetic_energy": "Sn 47%, O 38%"}, {"frequency_cm-1": 243, "symmetry": "Au (∥ b)", "relative_intensity": 0, "raman_active": false, "kinetic_energy": "O 96%", "motion": "turns PO₄ groups"}, {"frequency_cm-1": 285, "symmetry": "Bu (⊥ b)", "relative_intensity": 6, "raman_active": false, "kinetic_energy": "O 58%, P 28%", "motion": "shifts PO₄ groups"}, {"frequency_cm-1": 286, "symmetry": "Ag", "relative_intensity": null, "raman_active": true, "kinetic_energy": "O 62%, Fe 15%, P 15%"}, {"frequency_cm-1": 297, "symmetry": "Bu (⊥ b)", "relative_intensity": 5, "raman_active": false, "kinetic_energy": "O 77%", "motion": "turns PO₄ groups"}, {"frequency_cm-1": 302, "symmetry": "Ag", "relative_intensity": null, "raman_active": true, "kinetic_energy": "O 71%"}, {"frequency_cm-1": 303, "symmetry": "Au (∥ b)", "relative_intensity": 0, "raman_active": false, "kinetic_energy": "O 84%", "motion": "turns PO₄ groups"}, {"frequency_cm-1": 305, "symmetry": "Bg", "relative_intensity": null, "raman_active": true, "kinetic_energy": "O 92%", "motion": "turns PO₄ groups"}, {"frequency_cm-1": 314, "symmetry": "Bg", "relative_intensity": null, "raman_active": true, "kinetic_energy": "O 84%"}, {"frequency_cm-1": 322, "symmetry": "Au (∥ b)", "relative_intensity": 3, "raman_active": false, "kinetic_energy": "O 89%"}, {"frequency_cm-1": 331, "symmetry": "Bu (⊥ b)", "relative_intensity": 24, "raman_active": false, "kinetic_energy": "O 66%, Sn 23%"}, {"frequency_cm-1": 340, "symmetry": "Ag", "relative_intensity": null, "raman_active": true, "kinetic_energy": "O 48%, Sn 28%, P 19%"}, {"frequency_cm-1": 354, "symmetry": "Bg", "relative_intensity": null, "raman_active": true, "kinetic_energy": "O 96%", "motion": "bends PO₄ groups"}, {"frequency_cm-1": 365, "symmetry": "Ag", "relative_intensity": null, "raman_active": true, "kinetic_energy": "O 66%, Fe 20%"}, {"frequency_cm-1": 366, "symmetry": "Bu (⊥ b)", "relative_intensity": 15, "raman_active": false, "kinetic_energy": "O 61%, Fe 26%"}, {"frequency_cm-1": 372, "symmetry": "Au (∥ b)", "relative_intensity": 1, "raman_active": false, "kinetic_energy": "O 96%", "motion": "bends PO₄ groups"}, {"frequency_cm-1": 454, "symmetry": "Bg", "relative_intensity": null, "raman_active": true, "kinetic_energy": "O 91%", "motion": "stretches Sn–O"}, {"frequency_cm-1": 457, "symmetry": "Au (∥ b)", "relative_intensity": 4, "raman_active": false, "kinetic_energy": "O 93%", "motion": "bends PO₄ groups"}, {"frequency_cm-1": 487, "symmetry": "Ag", "relative_intensity": null, "raman_active": true, "kinetic_energy": "O 95%", "motion": "bends PO₄ groups"}, {"frequency_cm-1": 505, "symmetry": "Ag", "relative_intensity": null, "raman_active": true, "kinetic_energy": "O 88%", "motion": "bends PO₄ groups"}, {"frequency_cm-1": 507, "symmetry": "Au (∥ b)", "relative_intensity": 5, "raman_active": false, "kinetic_energy": "O 63%, P 35%", "motion": "bends PO₄ groups"}, {"frequency_cm-1": 509, "symmetry": "Bu (⊥ b)", "relative_intensity": 5, "raman_active": false, "kinetic_energy": "O 87%", "motion": "bends PO₄ groups"}, {"frequency_cm-1": 518, "symmetry": "Bu (⊥ b)", "relative_intensity": 7, "raman_active": false, "kinetic_energy": "O 93%", "motion": "bends PO₄ groups"}, {"frequency_cm-1": 536, "symmetry": "Au (∥ b)", "relative_intensity": 12, "raman_active": false, "kinetic_energy": "O 82%, P 16%", "motion": "bends PO₄ groups"}, {"frequency_cm-1": 552, "symmetry": "Bg", "relative_intensity": null, "raman_active": true, "kinetic_energy": "O 72%, P 26%", "motion": "bends PO₄ groups"}, {"frequency_cm-1": 564, "symmetry": "Bg", "relative_intensity": null, "raman_active": true, "kinetic_energy": "O 84%", "motion": "bends PO₄ groups"}, {"frequency_cm-1": 566, "symmetry": "Bu (⊥ b)", "relative_intensity": 1, "raman_active": false, "kinetic_energy": "O 72%, P 25%", "motion": "bends PO₄ groups"}, {"frequency_cm-1": 577, "symmetry": "Ag", "relative_intensity": null, "raman_active": true, "kinetic_energy": "O 67%, P 28%", "motion": "bends PO₄ groups"}, {"frequency_cm-1": 579, "symmetry": "Ag", "relative_intensity": null, "raman_active": true, "kinetic_energy": "O 72%, P 23%", "motion": "bends PO₄ groups"}, {"frequency_cm-1": 583, "symmetry": "Bu (⊥ b)", "relative_intensity": 1, "raman_active": false, "kinetic_energy": "O 70%, P 25%", "motion": "bends PO₄ groups"}, {"frequency_cm-1": 646, "symmetry": "Bu (⊥ b)", "relative_intensity": 20, "raman_active": false, "kinetic_energy": "O 75%, P 23%", "motion": "bends PO₄ groups"}, {"frequency_cm-1": 650, "symmetry": "Ag", "relative_intensity": null, "raman_active": true, "kinetic_energy": "O 76%, P 23%", "motion": "bends PO₄ groups"}, {"frequency_cm-1": 667, "symmetry": "Bu (⊥ b)", "relative_intensity": 14, "raman_active": false, "kinetic_energy": "O 72%, P 26%", "motion": "bends PO₄ groups"}, {"frequency_cm-1": 677, "symmetry": "Ag", "relative_intensity": null, "raman_active": true, "kinetic_energy": "O 75%, P 23%", "motion": "bends PO₄ groups"}, {"frequency_cm-1": 892, "symmetry": "Au (∥ b)", "relative_intensity": 100, "raman_active": false, "kinetic_energy": "O 62%, P 38%", "motion": "stretches P–O antisymmetrically"}, {"frequency_cm-1": 900, "symmetry": "Bg", "relative_intensity": null, "raman_active": true, "kinetic_energy": "O 59%, P 41%", "motion": "stretches P–O antisymmetrically"}, {"frequency_cm-1": 931, "symmetry": "Au (∥ b)", "relative_intensity": 5, "raman_active": false, "kinetic_energy": "O 60%, P 39%", "motion": "stretches P–O antisymmetrically"}, {"frequency_cm-1": 937, "symmetry": "Bu (⊥ b)", "relative_intensity": 19, "raman_active": false, "kinetic_energy": "O 87%", "motion": "stretches P–O"}, {"frequency_cm-1": 940, "symmetry": "Ag", "relative_intensity": null, "raman_active": true, "kinetic_energy": "O 79%, P 20%", "motion": "stretches P–O"}, {"frequency_cm-1": 941, "symmetry": "Bg", "relative_intensity": null, "raman_active": true, "kinetic_energy": "O 58%, P 41%", "motion": "stretches P–O antisymmetrically"}, {"frequency_cm-1": 944, "symmetry": "Bu (⊥ b)", "relative_intensity": 11, "raman_active": false, "kinetic_energy": "O 93%", "motion": "stretches P–O"}, {"frequency_cm-1": 956, "symmetry": "Ag", "relative_intensity": null, "raman_active": true, "kinetic_energy": "O 86%", "motion": "stretches P–O"}, {"frequency_cm-1": 1009, "symmetry": "Ag", "relative_intensity": null, "raman_active": true, "kinetic_energy": "O 76%, P 24%", "motion": "stretches P–O"}, {"frequency_cm-1": 1055, "symmetry": "Bu (⊥ b)", "relative_intensity": 94, "raman_active": false, "kinetic_energy": "O 70%, P 30%", "motion": "stretches P–O antisymmetrically"}, {"frequency_cm-1": 1064, "symmetry": "Ag", "relative_intensity": null, "raman_active": true, "kinetic_energy": "O 75%, P 25%", "motion": "stretches P–O antisymmetrically"}, {"frequency_cm-1": 1079, "symmetry": "Bu (⊥ b)", "relative_intensity": 62, "raman_active": false, "kinetic_energy": "O 70%, P 29%", "motion": "stretches P–O antisymmetrically"}, {"frequency_cm-1": 1146, "symmetry": "Ag", "relative_intensity": null, "raman_active": true, "kinetic_energy": "O 63%, P 37%", "motion": "stretches P–O antisymmetrically"}, {"frequency_cm-1": 1152, "symmetry": "Bu (⊥ b)", "relative_intensity": 39, "raman_active": false, "kinetic_energy": "O 62%, P 38%", "motion": "stretches P–O antisymmetrically"}, {"frequency_cm-1": 1165, "symmetry": "Ag", "relative_intensity": null, "raman_active": true, "kinetic_energy": "O 61%, P 39%", "motion": "stretches P–O antisymmetrically"}, {"frequency_cm-1": 1245, "symmetry": "Bu (⊥ b)", "relative_intensity": 16, "raman_active": false, "kinetic_energy": "O 59%, P 41%", "motion": "stretches P–O antisymmetrically"}]}, "ground_state": {"method": "r²SCAN+U", "program": "dft", "energy_above_hull_meV_per_atom": 29, "magnetic_order": "antiferromagnetic"}, "notes_on_the_results": {"notes": ["The second strongest line, at 1055 cm⁻¹, is 94% as strong as the strongest, so a small error could make them change places.", "The Born charges, as means over directions and each element's atoms, are 2.44 for Fe, 4.17 for Sn, 3.65 for P and −1.74 for O. A line's dipole needn't follow from the mean Born charges, since their principal values run from 2.92 to 4.21 for P and from −3.16 to −0.97 for O."]}, "run_times": {"this_property": ["r²SCAN+U finite-difference Γ-point phonons with their ground state (48 atoms, 30 k-points, spin-polarised): 2.1 h on 16 vCPUs (Intel Xeon).", "r²SCAN+U single point with Berry-phase polarisation, 73 runs (48 atoms, 48 k-points, spin-polarised): 42 s to 4.1 min each on 16 vCPUs, summing to 2.6 h.", "HSE06 single point (48 atoms, 8 k-points, spin-polarised): 15 min on 16 vCPUs (Intel Xeon).", "HSE06 DFPT permittivity and Born charges with their ground state (48 atoms, 8 k-points, further k-points of its own for the field's response, spin-polarised): 40 min on 32 vCPUs (Intel Xeon).", "Together these used 101 vCPU-hours."]}}